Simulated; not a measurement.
{"material": "amorphous SiO₂/largely crystalline HfO₂ with an oxide layer of 50% Ga and 50% Sn, at 3.6×10¹⁴ cations/cm²", "family": "thinner and thicker dipole layers between amorphous silica and largely crystalline hafnia", "design": {"dopant": "Sn", "codopant": "Ga", "share": 50, "cations": 4}, "added_cations_1e14_per_cm2": {"Ga": 1.81, "Sn": 1.81}, "method": "Learned potentials made this structure. NEP89 quenched the two films, and PET-MAD relaxed them, and then, with every mass set to 25 u, melted the middle of the stack at 5000 K, held it at 3200 K for 4.5 ps, cooled it to 1400 K in 9 ps and then to 100 K, and relaxed it. r²SCAN at 500 eV (PAW, Γ point, dipole correction) then relaxed it for up to 12 steps, towards 0.12 eV/Å. Atoms tagged 0 stayed where the potentials put them, and those tagged 2 moved as one body. The undoped stacks' and crystalline oxides' values were calculated beforehand in the DFT code, with the same PAW files. A threshold shift is the vacuum step of a blank, which is the same stack with a layer of HfO₂, less this stack's. The blank's layer has as many cations as this one. What HSE06 adds to the blank is taken from a blank with eight. No cell was tested for whether bonds still join the silica to the hafnia.", "check_against_measurements": "At this dose the method failed its check. With La, Al and Y, mean shifts from the blank were 0.165 V off, where predicting no shift gives 0.166, though the three came out in the measured order. From the stack with no layer, which wasn't the check's zero, they were 0.05 V off. The measured values were interpolated or scaled from other doses, and the other elements and quantities are unchecked at this one. No measured shift was compared for Ga. No measured shift was compared for Sn.", "limits": "There is no silicon channel, gate metal or fixed charge, and the layer was put at the interface by hand. The potentials have no explicit long-range electrostatics. PET-MAD's energies favour large dipoles more than r²SCAN's do, so it probably exaggerates differences between layers. The slab's free faces can set its gap. The melt's height is fixed by an assumed volume for each oxide, which the added thickness mostly repeats.", "note": "This is one small glass. Its step scatters from glass to glass by 0.6 to 1.2 V, depending on the layer, so only the mean of many is a prediction. A state's shares are as the DFT code divides it among the atoms, and another division would give other shares.", "zero_of_the_shifts": "The blank only adds HfO₂ to HfO₂, which should shift nothing, yet its vacuum step lies 0.21 ± 0.05 V from that of the stack with no layer, for an unknown cause. So the zero of these shifts is unsure by about that much, and those from the blank were mostly more negative than the measured ones.", "threshold_shift_of_all_cells_V": {"mean": 0.028, "standard_error": 0.079, "cells": 119, "mean_from_the_stack_with_no_layer": 0.277}, "r2SCAN": {"vacuum_step_hafnia_less_silica_eV": -0.073, "slab_gap_eV": 2.672, "highest_filled_state_shares": {"O": 0.96, "Si": 0.0, "Hf": 0.04, "Sn": 0.0, "Ga": 0.0}, "lowest_empty_state_shares": {"O": 0.54, "Si": 0.03, "Hf": 0.09, "Sn": 0.33, "Ga": 0.01}, "threshold_shift_V": -1.714, "largest_force_left_eV_per_angstrom": 0.086, "dopants": {"Ga": {"effective_coordination_number": 3.81, "oxygen_bond_angstrom": 1.867, "share_of_its_oxygens_on_Si": 0.17, "share_of_its_oxygens_on_Hf": 0.67}, "Sn": {"effective_coordination_number": 4.38, "oxygen_bond_angstrom": 2.02, "share_of_its_oxygens_on_Si": 0.44, "share_of_its_oxygens_on_Hf": 0.89}}, "Si_O_Si_bridges": 43, "oxygens_on_one_Si": 10, "O_O_bonds": 0}, "structure_from_the_learned_potentials": {"cell_angstrom": [10.5, 10.5, 28.0], "elements": "O O O O O Si Si O Si Si Si Si O O O O O O Si O O O Si O Si Si O Si Si O O O O O O Si O O O O Si O O O O Si Si Si O O O Si Si Si O O O O O O O Si O O O Si O O Si Si O O Hf O O O Hf Hf O O O O Hf O O Hf O O Hf O Hf O O O Hf O O O O O Hf Hf O O O O O O O Hf O O O O O O O Hf Hf Hf Hf O O O O O Hf O O Hf Hf O O Hf Hf O O Hf Hf O Hf Hf O O Sn Sn O Ga O O O O O Ga O", "tags": "00011101110100101100001110110011101000110001010010101100001001111000111112211211212111211122221112222112222221121112112221112222221211211211122111111111111", "positions_angstrom": [[0.65, 7.372, 8.761], [7.923, 1.244, 8.99], [8.606, 9.774, 5.977], [1.184, 1.787, 11.354], [2.85, 10.431, 11.281], [8.059, 6.66, 10.084], [7.054, 9.508, 6.42], [6.913, 6.751, 11.296], [8.169, 2.79, 9.292], [5.613, 5.828, 11.702], [3.577, 5.791, 7.352], [5.337, 8.422, 16.58], [9.646, 9.429, 8.285], [1.666, 3.479, 5.425], [9.01, 7.929, 10.274], [0.365, 2.667, 7.523], [0.371, 4.232, 11.989], [2.347, 6.586, 11.316], [6.63, 6.561, 7.155], [2.725, 1.775, 7.047], [2.504, 6.864, 6.753], [7.392, 6.573, 8.6], [3.387, 10.105, 12.791], [9.406, 0.356, 13.144], [6.855, 3.175, 11.864], [6.426, 0.661, 8.727], [5.705, 0.429, 10.15], [9.439, 4.078, 11.31], [10.016, 9.482, 6.717], [9.395, 3.806, 5.652], [9.52, 2.946, 10.147], [8.946, 5.389, 10.504], [7.283, 9.598, 11.973], [0.58, 0.2, 6.534], [6.376, 1.706, 12.339], [1.262, 1.297, 7.536], [8.175, 3.65, 7.965], [7.003, 2.709, 5.726], [6.909, 3.266, 10.238], [4.672, 5.692, 10.441], [0.353, 3.848, 6.376], [1.536, 0.612, 8.965], [5.041, 6.431, 7.444], [5.011, 9.892, 12.539], [3.737, 4.37, 6.606], [2.004, 7.276, 12.795], [5.783, 1.675, 6.035], [3.136, 2.977, 6.041], [8.331, 3.589, 12.403], [4.432, 2.27, 5.308], [3.255, 0.766, 13.882], [7.929, 3.869, 6.379], [3.065, 5.451, 10.387], [1.477, 0.386, 10.563], [6.676, 9.743, 7.993], [6.801, 7.912, 6.25], [5.627, 1.62, 7.67], [6.175, 0.134, 5.594], [2.508, 6.182, 13.97], [0.434, 5.36, 6.993], [0.163, 8.031, 6.3], [10.272, 8.574, 9.502], [0.471, 9.575, 10.604], [5.871, 4.371, 12.343], [9.53, 7.79, 16.415], [0.928, 6.899, 7.206], [2.892, 5.455, 8.784], [7.207, 5.324, 6.268], [6.174, 0.21, 11.69], [1.664, 3.227, 11.942], [2.717, 3.958, 10.938], [8.222, 5.735, 17.094], [0.352, 2.391, 17.275], [1.488, 0.113, 20.679], [10.232, 8.219, 22.689], [6.76, 6.709, 19.087], [8.334, 7.65, 18.177], [3.235, 1.53, 21.162], [5.302, 8.578, 14.936], [10.263, 1.458, 19.085], [6.736, 0.16, 22.634], [8.678, 2.763, 17.654], [10.233, 6.778, 21.166], [4.838, 6.776, 16.678], [4.387, 4.192, 14.864], [8.473, 4.462, 18.589], [4.984, 7.893, 20.875], [1.537, 5.743, 16.492], [3.559, 2.413, 15.08], [9.417, 0.647, 16.55], [4.984, 9.366, 22.264], [8.495, 5.365, 20.68], [3.234, 0.161, 22.635], [8.481, 7.891, 20.878], [0.149, 9.439, 16.834], [3.221, 6.55, 19.06], [8.413, 8.137, 13.93], [6.73, 8.219, 22.692], [4.984, 2.644, 20.872], [6.736, 5.409, 22.634], [4.985, 4.116, 22.263], [8.582, 6.471, 15.208], [9.223, 9.41, 18.407], [10.237, 5.41, 22.639], [3.235, 5.411, 22.637], [3.235, 8.221, 22.69], [8.496, 0.113, 20.68], [1.487, 5.363, 20.68], [10.237, 0.159, 22.637], [1.357, 5.917, 18.414], [6.678, 6.34, 14.492], [8.485, 2.642, 20.877], [3.9, 4.065, 18.189], [0.213, 4.17, 18.312], [0.449, 7.666, 12.834], [1.484, 7.891, 20.879], [6.866, 8.526, 17.062], [6.507, 8.259, 13.324], [3.233, 6.781, 21.164], [6.732, 6.78, 21.166], [1.485, 9.366, 22.265], [4.942, 6.835, 12.797], [6.451, 4.068, 18.578], [2.16, 3.272, 13.481], [4.989, 0.117, 20.679], [10.236, 2.969, 22.686], [8.485, 9.365, 22.264], [6.733, 2.97, 22.688], [1.487, 2.642, 20.875], [1.487, 4.115, 22.264], [8.507, 0.81, 18.467], [3.237, 2.969, 22.689], [1.588, 8.537, 17.978], [4.981, 5.629, 18.564], [6.734, 1.532, 21.164], [10.054, 6.672, 19.005], [4.852, 1.837, 16.445], [8.488, 4.115, 22.264], [5.05, 2.438, 18.281], [6.673, 1.363, 19.022], [1.192, 4.578, 14.924], [10.236, 1.528, 21.163], [4.986, 5.366, 20.678], [9.944, 5.341, 14.498], [4.603, 6.095, 14.735], [2.757, 10.096, 18.37], [2.083, 3.09, 16.205], [9.96, 1.055, 14.69], [0.451, 9.79, 14.894], [3.444, 1.336, 19.008], [1.478, 0.588, 17.182], [10.368, 2.744, 15.257], [4.343, 9.374, 17.392], [9.973, 9.116, 13.416], [2.84, 8.632, 13.142]]}, "structure_after_r2SCAN": {"cell_angstrom": [10.5, 10.5, 28.0], "elements": "O O O O O Si Si O Si Si Si Si O O O O O O Si O O O Si O Si Si O Si Si O O O O O O Si O O O O Si O O O O Si Si Si O O O Si Si Si O O O O O O O Si O O O Si O O Si Si O O Hf O O O Hf Hf O O O O Hf O O Hf O O Hf O Hf O O O Hf O O O O O Hf Hf O O O O O O O Hf O O O O O O O Hf Hf Hf Hf O O O O O Hf O O Hf Hf O O Hf Hf O O Hf Hf O Hf Hf O O Sn Sn O Ga O O O O O Ga O", "tags": "00011101110100101100001110110011101000110001010010101100001001111000111112211211212111211122221112222112222221121112112221112222221211211211122111111111111", "positions_angstrom": [[0.65, 7.372, 8.761], [7.923, 1.244, 8.99], [8.606, 9.774, 5.977], [1.181, 1.7, 11.354], [2.858, 10.327, 11.23], [8.079, 6.612, 10.077], [7.054, 9.508, 6.42], [6.934, 6.65, 11.276], [8.186, 2.783, 9.289], [5.643, 5.714, 11.671], [3.577, 5.791, 7.352], [5.374, 8.253, 16.501], [9.646, 9.429, 8.285], [1.666, 3.479, 5.425], [9.002, 7.899, 10.261], [0.365, 2.667, 7.523], [0.44, 4.166, 11.944], [2.44, 6.448, 11.281], [6.63, 6.561, 7.155], [2.725, 1.775, 7.047], [2.504, 6.864, 6.753], [7.392, 6.573, 8.6], [3.391, 9.976, 12.738], [9.494, 0.162, 12.978], [6.903, 3.101, 11.873], [6.426, 0.661, 8.727], [5.703, 0.416, 10.142], [9.492, 4.041, 11.291], [10.016, 9.482, 6.717], [9.395, 3.806, 5.652], [9.554, 2.923, 10.112], [8.998, 5.356, 10.483], [7.284, 9.502, 11.915], [0.58, 0.2, 6.534], [6.439, 1.623, 12.329], [1.262, 1.297, 7.536], [8.175, 3.65, 7.965], [7.003, 2.709, 5.726], [6.939, 3.246, 10.246], [4.746, 5.498, 10.387], [0.353, 3.848, 6.376], [1.536, 0.612, 8.965], [5.041, 6.431, 7.444], [5.015, 9.821, 12.493], [3.737, 4.37, 6.606], [2.058, 7.124, 12.745], [5.783, 1.675, 6.035], [3.136, 2.977, 6.041], [8.387, 3.535, 12.379], [4.432, 2.27, 5.308], [3.211, 0.618, 13.83], [7.929, 3.869, 6.379], [3.131, 5.32, 10.358], [1.484, 0.321, 10.552], [6.676, 9.743, 7.993], [6.801, 7.912, 6.25], [5.627, 1.62, 7.67], [6.175, 0.134, 5.594], [2.559, 6.027, 13.908], [0.434, 5.36, 6.993], [0.163, 8.031, 6.3], [10.257, 8.553, 9.495], [0.472, 9.526, 10.588], [5.904, 4.278, 12.359], [9.548, 7.532, 16.265], [0.928, 6.899, 7.206], [2.892, 5.455, 8.784], [7.207, 5.324, 6.268], [6.19, 0.133, 11.67], [1.713, 3.134, 11.885], [2.756, 3.813, 10.84], [8.245, 5.476, 16.922], [0.384, 2.128, 17.146], [1.529, -0.215, 20.515], [10.273, 7.89, 22.525], [6.826, 6.381, 18.925], [8.38, 7.386, 18.05], [3.276, 1.202, 20.999], [5.396, 8.515, 14.876], [10.299, 1.167, 18.924], [6.777, -0.168, 22.47], [8.719, 2.487, 17.504], [10.274, 6.45, 21.002], [4.868, 6.604, 16.542], [4.459, 4.002, 14.819], [8.5, 4.197, 18.427], [5.024, 7.565, 20.712], [1.582, 5.532, 16.358], [3.603, 2.23, 15.029], [9.464, 0.382, 16.38], [5.025, 9.038, 22.1], [8.536, 5.037, 20.516], [3.275, -0.167, 22.472], [8.522, 7.563, 20.714], [0.192, 9.159, 16.671], [3.274, 6.26, 18.9], [8.444, 7.943, 13.8], [6.771, 7.891, 22.528], [5.025, 2.316, 20.708], [6.777, 5.081, 22.471], [5.025, 3.788, 22.099], [8.592, 6.245, 15.068], [9.298, 9.139, 18.243], [10.278, 5.082, 22.475], [3.275, 5.083, 22.473], [3.276, 7.893, 22.526], [8.536, -0.215, 20.516], [1.528, 5.035, 20.516], [10.277, -0.169, 22.473], [1.403, 5.664, 18.275], [6.666, 6.189, 14.373], [8.526, 2.314, 20.713], [3.953, 3.781, 18.023], [0.242, 3.917, 18.138], [0.495, 7.468, 12.705], [1.525, 7.563, 20.715], [6.892, 8.335, 17.026], [6.527, 8.137, 13.26], [3.274, 6.453, 21.001], [6.773, 6.452, 21.002], [1.526, 9.038, 22.101], [4.926, 6.726, 12.723], [6.496, 3.77, 18.432], [2.26, 3.169, 13.395], [5.03, -0.211, 20.515], [10.277, 2.641, 22.523], [8.526, 9.037, 22.101], [6.774, 2.642, 22.524], [1.528, 2.314, 20.711], [1.528, 3.787, 22.1], [8.541, 0.527, 18.293], [3.278, 2.641, 22.525], [1.609, 8.243, 17.828], [5.026, 5.339, 18.404], [6.774, 1.204, 21.0], [10.079, 6.375, 18.848], [4.908, 1.582, 16.327], [8.529, 3.787, 22.1], [5.093, 2.15, 18.174], [6.712, 1.059, 18.865], [1.197, 4.36, 14.826], [10.277, 1.2, 20.999], [5.026, 5.038, 20.514], [9.959, 5.127, 14.368], [4.616, 5.899, 14.636], [2.738, 9.82, 18.283], [2.108, 2.881, 16.112], [10.022, 0.812, 14.557], [0.497, 9.543, 14.732], [3.459, 1.065, 18.871], [1.52, 0.312, 17.041], [10.419, 2.507, 15.111], [4.352, 9.159, 17.323], [9.998, 8.909, 13.265], [2.872, 8.493, 13.076]]}, "run_times": ["melt and quench of 2 cells with the learned potential PET-MAD, 64 runs (155 atoms): 1,915 to 4,981 s each on 4 vCPUs (AMD EPYC, Intel Xeon).", "r²SCAN relaxation, 128 runs (155 atoms): 108 to 999 s each on 16 vCPUs (AMD EPYC, Intel Xeon).", "HSE06 single point, 4 runs (155 atoms): 549 to 798 s each on 16 vCPUs (AMD EPYC, Intel Xeon)."]}